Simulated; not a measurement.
{"material": "amorphous In₇₂Si₂₂Ge₆ oxide", "nominal_atomic_percent": {"Ge": 2.27, "In": 27.27, "O": 62.12, "Si": 8.33}, "how_its_cells_were_made": "The learned potential PET-MAD-S 1.6 cooled 6 melts of about 102 atoms (starting temperature 3400 to 4400 K) at 74 to 96 K/ps, with its pressure corrected to DFT's, to 45% of their starting temperature, and then to 300 K in a few ps. VASP, in r²SCAN+rVV10 without spin, then relaxed each glass's atoms and volume at 0 K. Springs kept the hot anions from pairing. So fast a quench leaves more disorder than a real glass has, and the composition may really crystallise or unmix.", "cell": "Number 6 of 6. One cell's values scatter about the glass's.", "atoms_in_the_cell": {"Ge": 2, "In": 28, "O": 64, "Si": 9}, "structure": {"method": "A learned potential's quench, last relaxed in r²SCAN+rVV10 by our DFT code.", "cubic_cell_side_angstrom": 10.926, "positions_angstrom": {"Ge": [[3.84, 10.62, 5.85], [7.15, 5.29, 3.07]], "In": [[0.61, 10.09, 0.17], [9.98, 0.27, 2.9], [4.72, 5.67, 1.21], [1.98, 6.94, 9.7], [9.66, 8.29, 8.25], [8.35, 8.32, 3.48], [2.59, 6.02, 4.52], [1.16, 1.8, 5.03], [3.73, 10.28, 10.42], [5.26, 2.61, 0.66], [10.06, 4.84, 4.07], [9.63, 0.61, 7.82], [0.94, 2.15, 10.67], [1.68, 10.35, 8.0], [4.62, 7.93, 7.65], [7.51, 9.98, 5.94], [8.41, 2.41, 4.76], [6.62, 10.47, 9.29], [2.98, 0.28, 2.6], [5.17, 8.32, 3.76], [8.95, 2.65, 1.32], [0.6, 9.55, 5.1], [6.49, 0.15, 1.77], [4.67, 3.0, 3.99], [8.2, 5.43, 7.24], [0.21, 3.63, 7.42], [5.05, 4.87, 8.9], [5.81, 1.81, 6.77]], "O": [[1.09, 7.54, 5.23], [1.75, 3.17, 8.99], [5.97, 4.1, 2.27], [9.11, 2.25, 8.96], [10.29, 3.63, 0.07], [0.38, 6.09, 10.59], [6.06, 6.1, 10.38], [6.98, 8.22, 5.14], [4.39, 3.14, 7.93], [6.07, 6.68, 2.52], [4.14, 1.44, 5.53], [8.05, 1.23, 2.68], [6.67, 9.44, 2.86], [10.62, 1.85, 6.54], [9.46, 9.83, 4.53], [9.64, 6.97, 6.44], [4.31, 4.13, 10.73], [1.83, 3.4, 1.1], [8.74, 6.33, 3.24], [5.54, 10.49, 6.66], [8.19, 9.85, 8.01], [4.47, 7.14, 5.46], [1.29, 8.69, 1.58], [3.94, 10.02, 4.19], [8.01, 1.0, 6.25], [5.13, 9.09, 9.31], [2.12, 2.89, 6.57], [0.36, 0.47, 9.33], [10.43, 1.01, 0.99], [7.31, 2.72, 10.89], [5.37, 0.56, 10.91], [2.47, 2.49, 3.5], [0.84, 5.25, 6.1], [1.07, 4.85, 3.39], [10.34, 2.33, 3.83], [8.67, 5.55, 10.84], [4.16, 4.69, 5.32], [10.75, 9.76, 7.12], [1.96, 0.06, 5.92], [8.44, 3.94, 2.98], [0.72, 7.31, 7.96], [7.85, 10.51, 0.09], [2.29, 0.54, 0.57], [3.21, 7.49, 3.13], [9.92, 8.96, 10.24], [6.7, 5.46, 4.81], [6.6, 1.52, 8.67], [8.02, 7.0, 8.75], [9.39, 9.3, 1.85], [7.12, 4.03, 8.51], [3.18, 7.0, 0.58], [9.98, 4.91, 8.61], [3.84, 9.42, 1.51], [3.46, 4.71, 2.76], [2.08, 9.12, 9.72], [1.05, 10.89, 3.51], [4.83, 1.48, 2.43], [9.17, 4.18, 5.86], [3.15, 0.93, 8.41], [7.69, 7.94, 0.3], [3.24, 9.25, 6.93], [5.95, 5.97, 7.17], [3.58, 6.35, 8.52], [6.41, 2.86, 5.1]], "Si": [[7.61, 2.67, 9.26], [5.36, 5.75, 5.65], [10.13, 5.07, 10.25], [2.1, 3.83, 2.56], [2.78, 8.14, 1.69], [0.34, 6.74, 6.49], [2.88, 2.49, 7.96], [8.72, 9.17, 0.39], [7.57, 6.62, 10.29]]}}, "density": {"method": "The volume that VASP's r²SCAN+rVV10 gave after the learned potential's quench.", "known_error": "It was 4% from the measured density (root mean square) in 45 oxide glasses and dense films.", "g_per_cm3": 5.9}, "thermal_conductivity": {"method": "Calculated by the harmonic theory of Allen and Feldman, in r²SCAN+rVV10 without spin, by our plane-wave PAW DFT code. That relaxed the cell's atoms again at its volume, to 0.003 eV/Å, and found its force constants by perturbation theory, at 500 eV and Γ. They were interpolated to 4×4×4 wavevectors, with the long-ranged forces of the Born charges. A mode's diffusivity sums its couplings to the others by the heat flux, and we gave that sum's delta function a Gaussian's standard deviation of 1.1 meV, which is four spacings of the lower half of the modes. The modes have Bose–Einstein statistics, and the structure is frozen at every temperature. Anharmonicity, the long free paths of sound waves, any electrons' heat and a film's interfaces are left out.", "known_error": "It usually reads low, and it failed its check on films. For about 55 bulk oxide glasses at room temperature, it gave a median 0.8 of the measured value, and 0.65 to 1.1 for eight in ten. About a quarter of those were measured as diffusivities, which we multiplied by our own heat capacities. For 19 oxide and nitride films the median was 0.8 too, but that range was 0.5 to 1.6, and it predicted the changes between one laboratory's films no better than assuming none. In–Zn and In–Ga–Zn oxides read 0.45 to 0.75, and no oxide of Hf or Zr could be checked. Other temperatures are nearly unchecked, and the cold values can be much lower still, as Si₃N₄'s was at 100 K.", "at_300_k_w_per_m_k": 0.725, "along_x_y_and_z_at_300_k_w_per_m_k": [0.756, 0.704, 0.713], "by_temperature_w_per_m_k": {"100 K": 0.411, "150 K": 0.538, "200 K": 0.625, "250 K": 0.684, "300 K": 0.725, "400 K": 0.775, "500 K": 0.802, "600 K": 0.819}}, "dielectric_response": {"method": "Perturbation theory in r²SCAN+rVV10 by our DFT code, on a shifted 2×2×2 mesh, with the ions' part from the harmonic modes at Γ. One soft mode can dominate that part in a cell.", "known_error": "These weren't themselves checked against measurements. In 356 oxide cells both constants were a median 2% above those of a method in VASP, whose static constant erred by about 25% against measured oxides. That one was 1.6 to 1.8 times too high for five of nine films with much La or Zr, and only 0.4 to 0.6 of the four highest measured constants, those of Nb₂O₅, SrTa₂O₆, LaLuO₃ and a bismuth borate.", "electronic_dielectric_constant": 3.83, "static_dielectric_constant": 12.4, "mean_born_charges_e": {"Ge": 3.62, "In": 3.29, "O": -2.0, "Si": 3.21}}, "run_times": ["r²SCAN+rVV10 relaxation, perturbation theory with a field and Allen–Feldman sums in our DFT code (103 atoms): 646 s on 16 vCPUs (AMD EPYC)."]}